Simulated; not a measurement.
{"formula": "SrSn3Te4", "space_group": "P4/mmm", "property": "relaxed structure and formation energy", "method": {"name": "r²SCAN+rVV10", "program": "our DFT code", "known_error": "On compounds with a large volume per atom in our tests, it missed measured formation enthalpies by 0.06 eV per atom and volumes by 1.7% on average. Its competing phases and elements may have used any of our builds. Put on one zero, their energies agreed within 0.13 meV per atom in nine of ten, but about one magnetic run in fifty ended in another state."}, "notes": ["A learned potential took the relaxation's first steps, and DFT finished it. No distortion of lower symmetry was looked for, except any that an order of spins or orbitals brings, so the crystal may be unstable against one.", "The values with spin–orbit coupling rest on a further run, with no atom moved. All the others leave it out. In our tests on six compounds, our DFT code and VASP differed by 0.01 eV per atom on average in the coupling's effect on the formation energy.", "The hull is built from a list of measured and predicted phases of these elements, in the same method. Most of those were relaxed by a learned potential and then loosely by DFT, which in a few left the potential's cell as it was.", "A label such as Sn1 counts that element's sites, in the structure's order.", "The formation energy is relative to fcc Sr (ferromagnetic in r²SCAN+rVV10, unlike the real metal; the moments lower that metal by about 8 meV per Sr atom), grey Sn and trigonal Te.", "Its two gaps alone don't show whether spin–orbit coupling has inverted the bands.", "With spin–orbit coupling a gap in r²SCAN+rVV10 is usually too narrow, unless the bands are inverted, so it needn't be nearer the real one than the gap without."], "caution": "Some of these results are doubtful; see the notes after them.", "values": {"formation_energy_eV_per_atom": -0.695, "energy_above_hull_meV_per_atom": 28, "cohesive_energy_eV_per_atom": 3.49, "band_gap_eV": 0.37, "gap_is_direct": true, "least_direct_gap_eV": 0.37, "density_g_per_cm3": 5.96, "volume_Å3_per_atom": 33.25, "magnetic_order": "none", "formation_energy_with_spin_orbit_eV_per_atom": -0.682, "band_gap_with_spin_orbit_eV": 0.11, "least_direct_gap_with_spin_orbit_eV": 0.11, "dimensions_of_bonding": 3, "is_polar": false, "nearest_neighbours_Å": {"Sn–Te": 3.14, "Sr–Te": 3.21}, "neighbours": {"Sr": "6 Te (4 at 3.21 and 2 at 3.31 Å) [SrTe₆ octahedron]", "Sn1": "6 Te (2 at 3.14 and 4 at 3.21 Å) [SnTe₆ octahedron]", "Sn2": "6 Te (1 at 3.18, 4 at 3.21 and 1 at 3.27 Å) [SnTe₆ octahedron]", "Te1": "4 Sr at 3.21 Å and 2 Sn at 3.27 Å", "Te2": "6 Sn (2 at 3.18 and 4 at 3.21 Å)", "Te3": "5 Sn (1 at 3.14 and 4 at 3.21 Å) and 1 Sr at 3.31 Å"}, "lowest_mixture_of_other_formulas": [{"formula": "SnTe", "space_group": "Fm-3m", "share_of_atoms": 0.75, "formation_energy_eV_per_atom": -0.283, "structure_is_from": "the Materials Project"}, {"formula": "SrTe", "space_group": "Fm-3m", "share_of_atoms": 0.25, "formation_energy_eV_per_atom": -2.04, "structure_is_from": "the Materials Project"}], "energy_above_that_mixture_meV_per_atom": 28}, "structure": {"cell": {"a": 4.54, "c": 12.906}, "sites": [["Sr", "1a", 0, 0, 0], ["Sn", "1b", 0, 0, 0.5], ["Sn", "2h", 0.5, 0.5, 0.2534], ["Te", "1c", 0.5, 0.5, 0], ["Te", "1d", 0.5, 0.5, 0.5], ["Te", "2g", 0, 0, 0.2566]], "relaxed_in": "r²SCAN+rVV10", "before_relaxation": {"source": "a calculated one, made by putting other elements into a structure from the Materials Project or the Crystallography Open Database and relaxing it with the learned potential PET-OMat", "space_group": "P4/mmm", "cell": {"a": 4.592, "c": 13.048}, "sites": [["Sr", "1a", 0, 0, 0], ["Sn", "1b", 0, 0, 0.5], ["Sn", "2h", 0.5, 0.5, 0.2531], ["Te", "1c", 0.5, 0.5, 0], ["Te", "1d", 0.5, 0.5, 0.5], ["Te", "2g", 0, 0, 0.2559]]}}, "notes_on_the_results": {"notes": ["With a gap as narrow as this crystal's, r²SCAN+rVV10 can put the wrong valley lowest, as it does in Ge.", "Through its 6 Te, Sr shares edges with 4 Sr and 8 Sn, and corners with 4 Sr (Sr–Te–Sr 180°) and 2 Sn. Through its 6 Te, Sn1 shares edges with 12 Sn, and corners with 2 Sr and 4 Sn (Sn–Te–Sn 180°). Through its 6 Te, Sn2 shares edges with 4 Sr and 8 Sn, and corners with 6 Sn (Sn–Te–Sn 179 to 180°).", "Another structure of this formula, one from Alexandria in space group Cmmm, lies 14 meV per atom above the crystal.", "No moments survive from a start with parallel spins.", "The band gap is direct, at X.", "In r²SCAN+rVV10, a gap as narrow as this crystal's is often half the real one, or less."]}, "run_times": {"relaxation_and_ground_state": ["Our DFT code, r²SCAN+rVV10 single point, 3 runs (8 atoms): from 8 s (50 k-points) to 12 s (128 k-points) on 4 vCPUs (AMD EPYC), summing to 30 s.", "Our DFT code, r²SCAN+rVV10 relaxation (8 atoms, 100 k-points, 5 steps): 20 s on 4 vCPUs (AMD EPYC).", "Our DFT code, r²SCAN+rVV10 single point with band energies (8 atoms, 100 k-points, bands at 69 k-points): 9 s on 16 vCPUs (AMD EPYC).", "Our DFT code, r²SCAN+rVV10 single point with band energies, 2 runs (8 atoms, 100 k-points): 11 s (bands at 13 k-points) and 12 s (bands at 4 k-points) on 4 vCPUs (AMD EPYC).", "Our DFT code, r²SCAN+rVV10+SOC single point with band energies, 2 runs (8 atoms, 50 k-points): 12 s (bands at 11 k-points) and 19 s (with a search for the band edges over many further k-points) on 16 vCPUs (AMD EPYC).", "Together these used 16 vCPU-minutes."]}}